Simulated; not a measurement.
{"formula": "ScTiGe", "space_group": "P4/nmm", "property": "altermagnetism and spin splitting", "method": {"name": "r²SCAN", "program": "dft", "known_error": "Its classing of a given order agreed with a second analysis for all 137 antiferromagnets in our tests, so it is as sure as the calculated order and structure."}, "notes": ["The remaining notes are on the crystal's structure and ground state.", "r²SCAN can give a metal moments that are too large, or that the real one lacks, and can choose the wrong order."], "caution": "The crystal's structure or ground state is in some doubt; see the notes after the results.", "values": {"is_altermagnet": false, "largest_spin_moment_within_a_sphere_μB": 0.68}, "structure": {"origin_choice": 2, "cell": {"a": 3.904, "c": 7.318}, "sites": [["Sc", "2c", 0.25, 0.25, 0.3454], ["Ti", "2a", 0.75, 0.25, 0], ["Ge", "2c", 0.25, 0.25, 0.7364]], "relaxed_in": "r²SCAN", "starting_structure": "a calculated one from the Open Quantum Materials Database"}, "ground_state": {"method": "r²SCAN", "program": "dft", "energy_above_hull_meV_per_atom": 0, "magnetic_order": "antiferromagnetic", "kind_of_order_is_decided_in_this_method": false}, "notes_on_the_results": {"notes": ["In the calculated order, spins are opposed in 1/4 of the Ti–Ti pairs at 2.76 Å and in half at 3.90 Å. The real crystal's pattern can be another.", "It isn't an altermagnet, since a translation takes one spin's atoms to the other's, which makes the two spins' bands the same at every k-point. None of the orders that were searched is one.", "The remaining notes are on the crystal's structure and ground state.", "The magnetic order is undecided, since the lowest states are too close to rank with confidence.", "In its magnetic order, a distortion shifts atoms by up to 0.02 Å, which is averaged out in the structure that is given."]}}